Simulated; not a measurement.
{"formula": "CuVO3F", "space_group": "P-1", "property": "magnetic ground state among collinear orders", "method": {"name": "r²SCAN+U (U = 3 eV on Cu and 1 eV on V)", "program": "dft", "known_error": "It can choose the wrong order, or give one to a crystal that really has none, and on three antiferromagnets of divalent Cu in our tests, r²SCAN with a U made the strongest coupling 1.3 to 1.9 times the measured one. Its competing phases and elements may have used one too. Put on one zero, their energies agreed within 0.13 meV per atom in nine of ten, but about one magnetic run in fifty ended in another state."}, "notes": ["The moments are spins alone, and a site's is that within a sphere whose radius is about 0.4 of its atom's shortest bond.", "A label such as O2 counts that element's sites, in the structure's order.", "In our tests on ten oxides and oxychlorides of divalent Cu, the gap in r²SCAN with a U missed measured ones by 0.4 eV on average, and was from 1.0 too narrow to 0.4 too wide."], "caution": "Some of these results are doubtful; see the notes after them.", "values": {"magnetic_order": "antiferromagnetic", "kind_of_order_is_decided_in_this_method": true, "net_moment_μB_per_formula_unit": 0.0, "site_moments_μB": {"Cu": [0.74, -0.74], "O2": [0.04, -0.04], "F": [0.05, -0.05]}, "list_of_orders": [{"order": "spins opposed in none of the Cu–Cu pairs at 2.94 Å, none at 3.37 Å, none at 4.84 Å and all at 5.03 Å", "energy_meV_per_magnetic_atom": -1.9}, {"order": "the ground state's order (spins opposed in all of the Cu–Cu pairs at 2.94 Å, all at 3.37 Å, all at 4.84 Å and all at 5.03 Å)", "energy_meV_per_magnetic_atom": -1.7}, {"order": "spins opposed in none of the Cu–Cu pairs at 2.94 Å, none at 3.37 Å, all at 4.84 Å and none at 5.03 Å", "energy_meV_per_magnetic_atom": -1.6}, {"order": "spins opposed in none of the Cu–Cu pairs at 2.94 Å, all at 3.37 Å, none at 4.84 Å and all at 5.03 Å", "energy_meV_per_magnetic_atom": -1.5}, {"order": "parallel spins", "energy_meV_per_magnetic_atom": 0}]}, "structure": {"cell": {"a": 3.505, "b": 6.375, "c": 6.399, "alpha": 67.59, "beta": 87.94, "gamma": 83.44}, "sites": [["Cu", "2i", 0.2155, 0.3432, 0.205], ["V", "2i", 0.2416, 0.1683, 0.7869], ["O", "2i", 0.1898, 0.3939, 0.8859], ["O", "2i", 0.2234, 0.3062, 0.5146], ["O", "2i", 0.2526, 0.9166, 0.1445], ["F", "2i", 0.3083, 0.8571, 0.742]], "relaxed_in": "r²SCAN+U (U = 3 eV on Cu and 1 eV on V)", "starting_structure": "a calculated one from the Open Quantum Materials Database"}, "ground_state": {"method": "r²SCAN+U", "program": "dft", "energy_above_hull_meV_per_atom": 0}, "notes_on_the_results": {"notes": ["By their coarse meshes of k-points, the list's energies can be several meV off.", "Spins are opposed in all of the Cu–Cu pairs at 2.96 Å and in all at 3.38 Å. The spins form alternating (001) layers, 2.4 to 3.5 Å apart.", "This is the lowest state found from 17 collinear starts. The list's distances and energies, per Cu, are from rougher runs with fewer k-points, on the structure relaxed from parallel spins. With the two compared states relaxed and with the full k-points, this state lies 2.1 meV per Cu below parallel spins. The order that is lowest in the list has no final run to set against this one, so the pattern of the opposed spins is in doubt. The list leaves out further states, from −1.4 up.", "The electrons with a U may settle in several states, and this is the lowest that a search found in this cell."]}}